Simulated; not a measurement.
{"formula": "La6SnAs4", "space_group": "Cmcm", "property": "electric field gradients and quadrupole couplings", "method": {"name": "r²SCAN+rVV10", "program": "dft", "known_error": "In our tests on 74 crystals, none a known magnet or with a U, 83 quadrupole couplings lay typically 10% from the measured ones, but small ones can be far off, and in four salts with nearly degenerate d orbitals Fe's Mössbauer splittings were mostly 1.6 to 3 times too large."}, "notes": ["The gradients are for atoms at rest. Vzz is the tensor's principal value of largest size. A coupling is the size of eQVzz/h, for the isotope's tabulated quadrupole moment Q (Stone, IAEA, INDC(NDS)-0833, 2021). A site's number counts its element's sites in the structure's order.", "Spin–orbit coupling is left out, which can move the gradients at and beside Sn. In our tests it moved some heavy elements' by next to nothing, and Bi's in Bi₂Se₃ by over half.", "The gradients are those of the magnetic state, whose order, uneven filling of the orbitals or slight distortion can give a site a gradient or an asymmetry that the structure's symmetry forbids. Where it makes a site's atoms differ, the largest is given. An NQR line leaves out the hyperfine field of that order, which would split it.", "The remaining notes are on the crystal's structure and ground state.", "r²SCAN+rVV10 can give a metal moments that are too large, or that the real one lacks, and can choose the wrong order."], "caution": "Some of these results are doubtful; see the notes after them.", "values": {"sites": {"La1": {"Vzz_1e21_V_per_m2": -2.07, "asymmetry": 0.32, "isotope": "139La", "quadrupole_coupling_size_MHz": 10.3, "highest_NQR_line_MHz": 2.18}, "La2": {"Vzz_1e21_V_per_m2": -7.37, "asymmetry": 0.06, "isotope": "139La", "quadrupole_coupling_size_MHz": 36.7, "highest_NQR_line_MHz": 7.86}, "La3": {"Vzz_1e21_V_per_m2": 9.01, "asymmetry": 0.06, "isotope": "139La", "quadrupole_coupling_size_MHz": 44.9, "highest_NQR_line_MHz": 9.61}, "La4": {"Vzz_1e21_V_per_m2": 7.44, "asymmetry": 0.46, "isotope": "139La", "quadrupole_coupling_size_MHz": 37.1, "highest_NQR_line_MHz": 7.77}, "Sn": {"Vzz_1e21_V_per_m2": -8.38, "asymmetry": 0.48}, "As1": {"Vzz_1e21_V_per_m2": -1.08, "asymmetry": 0.11, "Vzz_axis": "towards a neighbouring La", "isotope": "75As", "quadrupole_coupling_size_MHz": 8.09, "highest_NQR_line_MHz": 4.06}, "As2": {"Vzz_1e21_V_per_m2": -1.2, "asymmetry": 0.46, "Vzz_axis": "at 24° to its shortest bond (to La)", "isotope": "75As", "quadrupole_coupling_size_MHz": 9.05, "highest_NQR_line_MHz": 4.68}}}, "structure": {"cell": {"a": 4.403, "b": 14.253, "c": 22.142}, "sites": [["La", "4a", 0, 0, 0], ["La", "4c", 0, 0.1705, 0.25], ["La", "8f", 0, 0.2737, 0.5829], ["La", "8f", 0, 0.4553, 0.1626], ["Sn", "4c", 0, 0.8369, 0.25], ["As", "8f", 0, 0.0903, 0.1251], ["As", "8f", 0, 0.3621, 0.0421]], "relaxed_in": "r²SCAN+rVV10", "starting_structure": "a calculated one from the Alexandria database"}, "ground_state": {"method": "r²SCAN+rVV10", "program": "dft", "energy_above_hull_meV_per_atom": 8, "magnetic_order": "ferromagnetic", "kind_of_order_is_decided_in_this_method": false}, "notes_on_the_results": {"notes": ["By Löwdin's projections, As1's p orbital along the axis of Vzz holds 1.32 electrons, and the two across it 1.32 each on average; As2's p orbital along the axis of Vzz holds 1.31 electrons, and the two across it 1.32 each on average. These counts move charge from anions to cations, so they compare only between sites with like neighbours, and to about 0.03 electron. In our tests an imbalance of under 0.2 electron followed the gradient poorly.", "At La1, La2, La3, La4 and Sn, a coarser mesh of k-points may change the gradient by up to a quarter, or by 0.04 × 10²¹ V/m² where it is small.", "The remaining notes are on the crystal's structure and ground state.", "The magnetic order is undecided, since a rougher run with opposed spins, which are slight within the atomic spheres, ended near or below parallel spins and wasn't followed up."]}, "run_times": {"this_property": ["r²SCAN+rVV10 single point with electric field gradients, 2 runs (22 atoms, spin-polarised): 83 s (160 k-points) and 5.2 min (300 k-points) on 16 vCPUs.", "r²SCAN+rVV10 single point (22 atoms, 160 k-points, spin-polarised): 4.6 min on 16 vCPUs (Intel Xeon).", "Together these used 3.0 vCPU-hours."]}}